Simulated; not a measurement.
{"formula": "Rh2Pt6Sn", "space_group": "P4_2/mnm", "property": "Mössbauer parameters", "of": {"nucleus": "119Sn"}, "method": {"name": "r²SCAN", "program": "dft", "known_error": "In our tests its isomer shifts missed 27 measured ones by 0.12 mm/s on average, and its splittings were typically a quarter off, and too large for tin(II)."}, "notes": ["The parameters are for atoms at rest. Velocities are for the γ ray of 23.87 keV. The splitting has the sign of eQVzz, for the excited level's tabulated quadrupole moment Q of −132 mb (Stone, IAEA, INDC(NDS)-0833, 2021).", "The isomer shift is against CaSnO₃ or SnO₂, from the density at the nucleus by a straight line that is fitted to the measured shifts of 27 sites. How well it ranks similar crystals hasn't been tested.", "Spin–orbit coupling is left out, which can move the gradients at and beside Pt and Sn. In our tests it moved some heavy elements' by next to nothing, and Bi's in Bi₂Se₃ by over half."], "values": {"sites": {"Sn": {"isomer_shift_mm_per_s": 1.05, "quadrupole_splitting_mm_per_s": -0.31, "Vzz_1e21_V_per_m2": 3.62, "asymmetry": 0.53, "Vzz_axis": "at right angles to c"}}}, "structure": {"cell": {"a": 8.372, "c": 3.938}, "sites": [["Rh", "4f", 0.3364, 0.3364, 0], ["Pt", "4g", 0.3315, 0.6685, 0], ["Pt", "8i", 0.0022, 0.3322, 0], ["Sn", "2a", 0, 0, 0]], "relaxed_in": "r²SCAN", "starting_structure": "a calculated one from the Alexandria database"}, "ground_state": {"method": "r²SCAN", "program": "dft", "energy_above_hull_meV_per_atom": 25, "magnetic_order": "none"}, "notes_on_the_results": {"notes": ["By Löwdin's projections, Sn's valence shell holds 1.28 s and 2.70 p electrons, of which the p orbital along the axis of Vzz holds 0.90 electrons, and the two across it 0.90 each on average. These counts move charge from anions to cations, so they compare only between sites with like neighbours, and to about 0.03 electron. In our tests an imbalance of under 0.2 electron followed the gradient poorly. In a few test crystals an s electron was worth about +3.6 mm/s of shift, and a p electron −0.4."]}, "run_times": {"this_property": ["r²SCAN single point with electric field gradients, 2 runs (18 atoms): 18 s (350 k-points) and 42 s (704 k-points) on 16 vCPUs (Intel Xeon).", "r²SCAN single point (18 atoms, 350 k-points): 23 s on 16 vCPUs (Intel Xeon).", "Together these used 22 vCPU-minutes."]}}